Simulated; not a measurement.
{"formula": "AgCuHgSiSe4", "space_group": "I-4", "property": "quasiparticle band gap", "method": {"name": "G₀W₀ from HSE06 with the DFT code's correction for the incomplete basis, without phonons or spin–orbit coupling, but for the values that name the coupling", "program": "The DFT code, with the basis correction from", "known_error": "In our tests on 40 compounds of Cu, G₀W₀ from HSE06 with the basis correction and the self-energy's diagonal alone missed 27 measured band gaps by 0.2 eV on average (by 5% in the median) and by 0.9 at worst, and was too wide in 20 and too narrow in 7. It lay from 0.15 eV above to 0.96 eV above the 13 measured optical gaps, which excitons can lower, and differed from them by 14% in the median. Spin–orbit coupling was included in 1 of those tests."}, "notes": ["For the gap with spin–orbit coupling, each band edge is moved as the coupling moves it in r²SCAN."], "values": {"band_gap_eV": 1.13, "gap_type": "direct", "valence_top_at": "Γ", "conduction_bottom_at": "Γ", "least_direct_gap_eV": 1.13, "numerical_error_eV": 0.25, "quasiparticle_weight_at_valence_top": 0.75, "quasiparticle_weight_at_conduction_bottom": 0.79, "gap_between_the_same_states_in_HSE06_eV": 0.85, "gap_between_the_same_states_with_bare_exchange_eV": 6.9, "band_gap_with_spin_orbit_eV": 1.1, "least_direct_gap_with_spin_orbit_eV": 1.1}, "structure": {"cell": {"a": 5.864, "c": 11.209}, "sites": [["Ag", "2a", 0, 0, 0], ["Cu", "2b", 0, 0, 0.5], ["Hg", "2c", 0, 0.5, 0.25], ["Si", "2d", 0, 0.5, 0.75], ["Se", "8g", 0.2034, 0.2641, 0.6251]], "relaxed_in": "r²SCAN", "starting_structure": "a calculated one from the Open Quantum Materials Database"}, "ground_state": {"method": "r²SCAN", "program": "dft", "energy_above_hull_meV_per_atom": 8, "band_gap_eV": 0.17, "band_gap_with_spin_orbit_eV": 0.13, "magnetic_order": "none"}, "notes_on_the_results": {"notes": ["On 64 k-points, with the screening and the empty bands cut off at 100 eV, G₀W₀'s gap is an unconverged 0.83 eV between the final edge states. Extrapolating the mesh, from 32 and 64 points, changes that by +0.05 eV. The DFT code's own correction for the incomplete basis, taken from two further runs on that finer mesh, one without it and one with it and with the program's own choice of bands and screening cutoff, changes it by +0.25 eV. The numerical error is about ±0.25 eV, mostly from the basis. The basis's share of that error isn't measured for this crystal, but is taken as 40% of the correction, and at least 0.25 eV.", "The compact d levels of Ag and Cu converge very slowly with the basis in GW, so where they form a band edge, the gap rests on the DFT code's correction for that basis, and may be off by a few tenths of an eV.", "With the coupling, r²SCAN's least direct gap is 0.13 eV. Its bands are taken not to be inverted, since the states on the gap's two sides don't exchange their weights on the elements.", "As is usual, this G₀W₀ takes only the self-energy's diagonal, and linearises the quasiparticle equation. The weights Z are from the runs without the basis correction.", "The DFT code gives the quasiparticle levels and their correction for the basis, and our own scripts extrapolate them in k-points and interpolate them onto a denser mesh of k-points."]}, "run_times": {"this_property": ["G₀W₀@HSE06 quasiparticle energies with their ground state, 2 runs (8 atoms, 501 bands, 100 eV screening cutoff): 58 s (32 k-points) and 60 s (4×4×4 k-mesh) on 16 vCPUs (Intel Xeon).", "r²SCAN single point with band energies, 2 runs (8 atoms): 10 s (75 k-points, bands at 8 k-points) and 13 s (128 k-points, bands at 11 k-points) on 4 vCPUs (Intel Xeon).", "G₀W₀@HSE06 quasiparticle energies without the basis correction, with their ground state (8 atoms, 4×4×4 k-mesh, 501 bands, 100 eV screening cutoff): 8.0 min on 4 vCPUs (Intel Xeon).", "G₀W₀@HSE06 quasiparticle energies with the basis correction, with their ground state (8 atoms, 4×4×4 k-mesh, 324 bands, 100 eV screening cutoff): 8.2 min on 4 vCPUs (Intel Xeon).", "r²SCAN+SOC single point with band energies, 2 runs (8 atoms, 75 k-points): 14 s (bands at 8 k-points) and 23 s (with a search for the band edges over many further k-points) on 16 vCPUs (Intel Xeon).", "Together these used 1.8 vCPU-hours."]}}